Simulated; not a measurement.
{"material": "monolayer SnS on ZrSiSe", "family": "contacts to monolayer semiconductors", "design": {"channel": "SnS", "contact": "ZrSiSe", "face": null}, "system": "monolayer SnS on ZrSiSe", "channel": "SnS", "contact": "ZrSiSe", "contact_structure": "ZrSiS type", "contact_face": "(001)", "method": "One unstrained sheet on a slab of the contact, relaxed in r²SCAN+rVV10 by our DFT code, with 0.1 eV of Gaussian smearing, from a structure that the learned potential PET-MAD had chosen and relaxed. The free sheet's HSE06 band edges, with spin–orbit shifts from r²SCAN in VASP, are placed by the electrostatic potential at the sheet's innermost atoms. The values are the cells' weighted mean.", "check_against_measurements": {"summary": "Against published spectra of 18 monolayers on clean conductors (such as those of Bruix et al.), hole barriers were 0.20 eV off (root mean square, and 0.64 at worst), and the change from one channel to another 0.13 eV off, while three monolayer transistors' electron barriers (Xing et al. and Liu et al.) were 0.16 to 0.63 eV under the calculated ones. The change from one contact to another is much less sure: in those spectra it was 0.23 eV off, no better than predicting no change (0.20), and in devices, mostly of thicker flakes that were calculated as one sheet, it was 0.34 eV off against 0.42, a gain that rests on one laboratory's series, with only 5 of 14 large calculated changes measured at half their size or more. One more measured contact gave no result, as its relaxation didn't settle. A later comparison, with one spectrum each of MoSSe, WSSe, PtTe₂, phosphorene, arsenene and PbI₂ (such as that of Sakano et al.), was worse: their hole barriers were 0.38 eV off (0.73 for phosphorene), and a change of channel 0.41 eV, against 0.73 for predicting none. Beyond those, only the dichalcogenides of Mo and W, PtSe₂, InSe and GaSe were compared. The other properties, the metallic compounds and most of the other contacts weren't.", "properties": {"electron barrier": {"bar": "missed, with an error of 0.23 eV in a change of contact in spectra, against 0.20 for predicting no change, though it met the bar in devices and, over all the spectra, for a change of channel", "least_change_taken_as_resolved": "0.45 eV"}, "hole barrier": {"bar": "missed, with an error of 0.23 eV in a change of contact in spectra, against 0.20 for predicting no change, though it met the bar in devices and, over all the spectra, for a change of channel", "least_change_taken_as_resolved": "0.45 eV"}}, "failed": {"a barrier's change between two contacts, against spectra": "an error in a change of 0.23 eV, against a bar of 0.40 and 0.20 for predicting no change, though it beat that against devices"}}, "limits": "This is an ideal, clean and static contact to an undoped sheet, unlike a metal that is evaporated straight onto one. The free sheet's edges are moved rigidly, which leaves out the contact's screening of the gap and the mixing of their states. Barriers read from transistors can be far lower. Only pure Fe, Co and Ni have spin, and no charge density wave is looked for, though a contact's free top layer can relax into one. The sheet can shift one thin slab's work function by up to about 0.3 eV.", "definitions": "The electron barrier is the sheet's conduction edge less the Fermi level, and the hole barrier the Fermi level less its valence edge. The spacing is between the two facing planes of atoms. The work of separation parts the two without letting either relax.", "free_sheet": {"structure": "puckered", "lattice_A": [3.959, 4.351], "ionisation_energy_eV": 5.134, "electron_affinity_eV": 2.996}, "values": {"electron_barrier_eV": 1.724, "hole_barrier_eV": 0.413, "work_function_of_slab_underside_eV": 4.893, "vacuum_level_change_on_adding_sheet_eV": -0.139, "rigid_work_of_separation_J_per_m2": 0.331, "spacing_between_outer_planes_A": 3.208}, "cells": [{"contact_thickness": "2 layers", "contact_strains": [0.0239, -0.0336], "area_A2": 155.03, "weight": 1, "values": {"electron_barrier_eV": 1.724, "hole_barrier_eV": 0.413, "work_function_of_slab_underside_eV": 4.893, "vacuum_level_change_on_adding_sheet_eV": -0.139, "rigid_work_of_separation_J_per_m2": 0.331, "spacing_between_outer_planes_A": 3.208}, "largest_force_eV_per_A": 0.008, "structure_from_learned_potential": {"cell_A": [[11.878, 4.351, 0.0], [0.0, 13.052, 0.0], [0.0, 0.0, 35.513]], "symbols": ["Sn", "Sn", "S", "S", "Sn", "Sn", "S", "S", "Sn", "Sn", "S", "S", "Sn", "Sn", "S", "S", "Sn", "Sn", "S", "S", "Sn", "Sn", "S", "S", "Sn", "Sn", "S", "S", "Sn", "Sn", "S", "S", "Sn", "Sn", "S", "S", "Se", "Se", "Se", "Se", "Se", "Se", "Se", "Se", "Se", "Se", "Se", "Se", "Zr", "Zr", "Zr", "Zr", "Zr", "Zr", "Zr", "Zr", "Zr", "Zr", "Zr", "Zr", "Si", "Si", "Si", "Si", "Si", "Si", "Si", "Si", "Si", "Si", "Si", "Si", "Si", "Si", "Si", "Si", "Si", "Si", "Si", "Si", "Si", "Si", "Si", "Si", "Zr", "Zr", "Zr", "Zr", "Zr", "Zr", "Zr", "Zr", "Zr", "Zr", "Zr", "Zr", "Se", "Se", "Se", "Se", "Se", "Se", "Se", "Se", "Se", "Se", "Se", "Se", "Se", "Se", "Se", "Se", "Se", "Se", "Se", "Se", "Se", "Se", "Se", "Se", "Zr", "Zr", "Zr", "Zr", "Zr", "Zr", "Zr", "Zr", "Zr", "Zr", "Zr", "Zr", "Si", "Si", "Si", "Si", "Si", "Si", "Si", "Si", "Si", "Si", "Si", "Si", "Si", "Si", "Si", "Si", "Si", "Si", "Si", "Si", "Si", "Si", "Si", "Si", "Zr", "Zr", "Zr", "Zr", "Zr", "Zr", "Zr", "Zr", "Zr", "Zr", "Zr", "Zr", "Se", "Se", "Se", "Se", "Se", "Se", "Se", "Se", "Se", "Se", "Se", "Se"], "positions_A": [[6.462, 14.516, 25.487], [8.412, 16.788, 28.376], [6.459, 15.003, 28.016], [8.468, 17.125, 25.807], [6.466, 18.833, 25.339], [8.412, 21.092, 28.301], [6.457, 19.314, 27.881], [8.448, 21.496, 25.75], [6.433, 23.234, 25.439], [8.412, 25.416, 28.43], [6.456, 23.648, 28.01], [8.458, 25.846, 25.897], [10.471, 18.884, 25.49], [12.387, 21.094, 28.416], [10.409, 19.33, 28.031], [12.377, 21.486, 25.876], [10.426, 23.282, 25.516], [12.383, 25.402, 28.478], [10.392, 23.656, 28.095], [12.379, 25.844, 25.954], [10.425, 27.639, 25.627], [12.398, 29.793, 28.513], [10.402, 28.051, 28.182], [12.412, 30.155, 25.969], [14.384, 18.864, 25.544], [16.365, 21.122, 28.34], [14.391, 19.345, 28.07], [16.332, 21.472, 25.775], [14.35, 23.25, 25.482], [16.369, 25.413, 28.35], [14.375, 23.66, 28.041], [16.324, 25.832, 25.811], [14.344, 27.622, 25.615], [16.382, 29.767, 28.453], [14.39, 28.015, 28.174], [16.356, 30.164, 25.911], [10.891, 9.416, 22.216], [8.912, 6.52, 22.229], [6.925, 3.625, 22.241], [9.893, 14.495, 22.208], [7.926, 11.598, 22.238], [5.942, 8.703, 22.236], [3.961, 5.803, 22.222], [1.977, 2.914, 22.222], [-0.003, -0.002, 22.248], [4.941, 13.778, 22.236], [2.976, 10.88, 22.207], [0.994, 7.978, 22.248], [8.412, 9.065, 21.099], [6.439, 6.16, 21.101], [4.456, 3.262, 21.1], [7.419, 14.136, 21.094], [5.454, 11.239, 21.095], [3.464, 8.339, 21.1], [1.487, 5.444, 21.09], [11.389, 6.88, 21.095], [9.403, 3.989, 21.1], [2.47, 13.419, 21.095], [0.498, 10.511, 21.095], [10.4, 11.961, 21.096], [9.899, 7.974, 18.96], [7.92, 5.074, 18.959], [5.938, 15.227, 18.959], [8.909, 13.05, 18.958], [6.93, 10.15, 18.958], [4.95, 7.251, 18.96], [2.97, 4.35, 18.958], [0.99, 1.449, 18.958], [10.888, 15.952, 18.96], [3.96, 12.327, 18.959], [1.981, 9.425, 18.958], [11.879, 10.876, 18.957], [9.404, 10.513, 18.94], [7.426, 7.613, 18.94], [5.445, 4.713, 18.94], [8.414, 15.589, 18.94], [6.435, 12.689, 18.937], [4.456, 9.789, 18.94], [2.476, 6.89, 18.937], [0.496, 3.987, 18.937], [10.394, 5.436, 18.939], [3.466, 1.813, 18.939], [1.485, 11.964, 18.938], [11.385, 13.414, 18.938], [10.888, 9.426, 16.787], [8.908, 6.526, 16.787], [6.929, 3.626, 16.787], [9.898, 14.502, 16.787], [7.919, 11.602, 16.787], [5.939, 8.701, 16.787], [3.959, 5.801, 16.787], [1.98, 2.9, 16.787], [0.0, 0.0, 16.787], [4.949, 13.777, 16.787], [2.97, 10.877, 16.787], [0.99, 7.976, 16.787], [8.414, 9.064, 15.737], [6.434, 6.163, 15.737], [4.454, 3.263, 15.737], [7.424, 14.14, 15.737], [5.444, 11.239, 15.737], [3.464, 8.339, 15.737], [1.485, 5.438, 15.737], [11.383, 6.888, 15.737], [9.403, 3.988, 15.737], [2.475, 13.414, 15.737], [0.495, 10.514, 15.737], [10.393, 11.964, 15.737], [10.888, 9.426, 13.52], [8.908, 6.526, 13.52], [6.929, 3.626, 13.52], [9.898, 14.502, 13.52], [7.919, 11.602, 13.52], [5.939, 8.701, 13.52], [3.959, 5.801, 13.52], [1.98, 2.9, 13.52], [0.0, 0.0, 13.52], [4.949, 13.777, 13.52], [2.97, 10.877, 13.52], [0.99, 7.976, 13.52], [8.414, 9.064, 12.468], [6.434, 6.163, 12.468], [4.454, 3.263, 12.468], [7.424, 14.14, 12.468], [5.444, 11.239, 12.468], [3.464, 8.339, 12.468], [1.485, 5.438, 12.468], [11.383, 6.888, 12.468], [9.403, 3.988, 12.468], [2.475, 13.414, 12.468], [0.495, 10.514, 12.468], [10.393, 11.964, 12.468], [9.898, 7.976, 10.303], [7.919, 5.076, 10.303], [5.939, 15.227, 10.303], [8.908, 13.052, 10.303], [6.929, 10.152, 10.303], [4.949, 7.251, 10.303], [2.97, 4.351, 10.303], [0.99, 1.45, 10.303], [10.888, 15.952, 10.303], [3.959, 12.327, 10.303], [1.98, 9.426, 10.303], [11.878, 10.877, 10.303], [9.403, 10.514, 10.303], [7.424, 7.614, 10.303], [5.444, 4.713, 10.303], [8.414, 15.59, 10.303], [6.434, 12.689, 10.303], [4.454, 9.789, 10.303], [2.475, 6.888, 10.303], [0.495, 3.988, 10.303], [10.393, 5.438, 10.303], [3.464, 1.813, 10.303], [1.485, 11.964, 10.303], [11.383, 13.414, 10.303], [10.888, 9.426, 8.148], [8.908, 6.526, 8.148], [6.929, 3.626, 8.148], [9.898, 14.502, 8.148], [7.919, 11.602, 8.148], [5.939, 8.701, 8.148], [3.959, 5.801, 8.148], [1.98, 2.9, 8.148], [0.0, 0.0, 8.148], [4.949, 13.777, 8.148], [2.97, 10.877, 8.148], [0.99, 7.976, 8.148], [8.414, 9.064, 7.0], [6.434, 6.163, 7.0], [4.454, 3.263, 7.0], [7.424, 14.14, 7.0], [5.444, 11.239, 7.0], [3.464, 8.339, 7.0], [1.485, 5.438, 7.0], [11.383, 6.888, 7.0], [9.403, 3.988, 7.0], [2.475, 13.414, 7.0], [0.495, 10.514, 7.0], [10.393, 11.964, 7.0]]}, "structure_after_dft": {"cell_A": [[11.878, 4.351, 0.0], [0.0, 13.052, 0.0], [0.0, 0.0, 35.513]], "symbols": ["Sn", "Sn", "S", "S", "Sn", "Sn", "S", "S", "Sn", "Sn", "S", "S", "Sn", "Sn", "S", "S", "Sn", "Sn", "S", "S", "Sn", "Sn", "S", "S", "Sn", "Sn", "S", "S", "Sn", "Sn", "S", "S", "Sn", "Sn", "S", "S", "Se", "Se", "Se", "Se", "Se", "Se", "Se", "Se", "Se", "Se", "Se", "Se", "Zr", "Zr", "Zr", "Zr", "Zr", "Zr", "Zr", "Zr", "Zr", "Zr", "Zr", "Zr", "Si", "Si", "Si", "Si", "Si", "Si", "Si", "Si", "Si", "Si", "Si", "Si", "Si", "Si", "Si", "Si", "Si", "Si", "Si", "Si", "Si", "Si", "Si", "Si", "Zr", "Zr", "Zr", "Zr", "Zr", "Zr", "Zr", "Zr", "Zr", "Zr", "Zr", "Zr", "Se", "Se", "Se", "Se", "Se", "Se", "Se", "Se", "Se", "Se", "Se", "Se", "Se", "Se", "Se", "Se", "Se", "Se", "Se", "Se", "Se", "Se", "Se", "Se", "Zr", "Zr", "Zr", "Zr", "Zr", "Zr", "Zr", "Zr", "Zr", "Zr", "Zr", "Zr", "Si", "Si", "Si", "Si", "Si", "Si", "Si", "Si", "Si", "Si", "Si", "Si", "Si", "Si", "Si", "Si", "Si", "Si", "Si", "Si", "Si", "Si", "Si", "Si", "Zr", "Zr", "Zr", "Zr", "Zr", "Zr", "Zr", "Zr", "Zr", "Zr", "Zr", "Zr", "Se", "Se", "Se", "Se", "Se", "Se", "Se", "Se", "Se", "Se", "Se", "Se"], "positions_A": [[6.487, 14.498, 25.379], [8.411, 16.803, 28.256], [6.468, 15.013, 27.888], [8.475, 17.151, 25.67], [6.461, 18.841, 25.179], [8.409, 21.088, 28.173], [6.456, 19.316, 27.707], [8.44, 21.534, 25.622], [6.408, 23.274, 25.351], [8.409, 25.393, 28.366], [6.449, 23.642, 27.921], [8.471, 25.844, 25.832], [10.498, 18.902, 25.378], [12.397, 21.081, 28.306], [10.404, 19.338, 27.909], [12.363, 21.5, 25.766], [10.418, 23.334, 25.428], [12.392, 25.35, 28.433], [10.385, 23.633, 28.013], [12.377, 25.837, 25.925], [10.45, 27.647, 25.565], [12.398, 29.783, 28.46], [10.395, 28.062, 28.113], [12.41, 30.158, 25.914], [14.384, 18.828, 25.425], [16.376, 21.132, 28.194], [14.404, 19.355, 27.934], [16.329, 21.486, 25.615], [14.313, 23.261, 25.36], [16.375, 25.391, 28.236], [14.379, 23.64, 27.918], [16.309, 25.848, 25.705], [14.315, 27.634, 25.547], [16.381, 29.766, 28.373], [14.39, 28.02, 28.105], [16.363, 30.153, 25.824], [10.893, 9.404, 22.181], [8.907, 6.521, 22.191], [6.921, 3.623, 22.201], [9.888, 14.493, 22.175], [7.932, 11.597, 22.208], [5.946, 8.699, 22.198], [3.966, 5.807, 22.181], [1.971, 2.926, 22.187], [-0.005, -0.01, 22.213], [4.933, 13.78, 22.195], [2.982, 10.885, 22.178], [0.993, 7.983, 22.218], [8.413, 9.06, 21.064], [6.437, 6.162, 21.071], [4.452, 3.266, 21.067], [7.418, 14.135, 21.062], [5.451, 11.242, 21.063], [3.467, 8.339, 21.065], [1.484, 5.444, 21.059], [11.386, 6.882, 21.062], [9.396, 3.989, 21.066], [2.468, 13.417, 21.06], [0.496, 10.512, 21.06], [10.397, 11.964, 21.063], [9.899, 7.975, 18.928], [7.917, 5.075, 18.93], [5.937, 15.228, 18.929], [8.908, 13.051, 18.93], [6.931, 10.15, 18.929], [4.951, 7.251, 18.931], [2.968, 4.352, 18.927], [0.988, 1.45, 18.928], [10.887, 15.953, 18.93], [3.959, 12.328, 18.93], [1.981, 9.426, 18.929], [11.879, 10.877, 18.929], [9.403, 10.513, 18.907], [7.424, 7.612, 18.908], [5.444, 4.714, 18.908], [8.411, 15.588, 18.908], [6.434, 12.689, 18.907], [4.456, 9.79, 18.908], [2.476, 6.891, 18.906], [0.494, 3.988, 18.906], [10.392, 5.436, 18.907], [3.464, 1.814, 18.907], [1.484, 11.965, 18.908], [11.384, 13.413, 18.907], [10.888, 9.426, 16.758], [8.908, 6.526, 16.758], [6.929, 3.626, 16.758], [9.898, 14.502, 16.758], [7.919, 11.602, 16.758], [5.939, 8.701, 16.758], [3.959, 5.801, 16.758], [1.98, 2.9, 16.758], [0.0, 0.0, 16.758], [4.949, 13.777, 16.758], [2.97, 10.877, 16.758], [0.99, 7.976, 16.758], [8.414, 9.064, 15.725], [6.434, 6.163, 15.725], [4.454, 3.263, 15.725], [7.424, 14.14, 15.725], [5.444, 11.239, 15.725], [3.464, 8.339, 15.725], [1.485, 5.438, 15.725], [11.383, 6.888, 15.725], [9.403, 3.988, 15.725], [2.475, 13.414, 15.725], [0.495, 10.514, 15.725], [10.393, 11.964, 15.725], [10.888, 9.426, 13.578], [8.908, 6.526, 13.578], [6.929, 3.626, 13.578], [9.898, 14.502, 13.578], [7.919, 11.602, 13.578], [5.939, 8.701, 13.578], [3.959, 5.801, 13.578], [1.98, 2.9, 13.578], [0.0, 0.0, 13.578], [4.949, 13.777, 13.578], [2.97, 10.877, 13.578], [0.99, 7.976, 13.578], [8.414, 9.064, 12.546], [6.434, 6.163, 12.546], [4.454, 3.263, 12.546], [7.424, 14.14, 12.546], [5.444, 11.239, 12.546], [3.464, 8.339, 12.546], [1.485, 5.438, 12.546], [11.383, 6.888, 12.546], [9.403, 3.988, 12.546], [2.475, 13.414, 12.546], [0.495, 10.514, 12.546], [10.393, 11.964, 12.546], [9.898, 7.976, 10.385], [7.919, 5.076, 10.385], [5.939, 15.227, 10.385], [8.908, 13.052, 10.385], [6.929, 10.152, 10.385], [4.949, 7.251, 10.385], [2.97, 4.351, 10.385], [0.99, 1.45, 10.385], [10.888, 15.952, 10.385], [3.959, 12.327, 10.385], [1.98, 9.426, 10.385], [11.878, 10.877, 10.385], [9.403, 10.514, 10.385], [7.424, 7.614, 10.385], [5.444, 4.713, 10.385], [8.414, 15.59, 10.385], [6.434, 12.689, 10.385], [4.454, 9.789, 10.385], [2.475, 6.888, 10.385], [0.495, 3.988, 10.385], [10.393, 5.438, 10.385], [3.464, 1.813, 10.385], [1.485, 11.964, 10.385], [11.383, 13.414, 10.385], [10.888, 9.426, 8.237], [8.908, 6.526, 8.237], [6.929, 3.626, 8.237], [9.898, 14.502, 8.237], [7.919, 11.602, 8.237], [5.939, 8.701, 8.237], [3.959, 5.801, 8.237], [1.98, 2.9, 8.237], [0.0, 0.0, 8.237], [4.949, 13.777, 8.237], [2.97, 10.877, 8.237], [0.99, 7.976, 8.237], [8.414, 9.064, 7.103], [6.434, 6.163, 7.103], [4.454, 3.263, 7.103], [7.424, 14.14, 7.103], [5.444, 11.239, 7.103], [3.464, 8.339, 7.103], [1.485, 5.438, 7.103], [11.383, 6.888, 7.103], [9.403, 3.988, 7.103], [2.475, 13.414, 7.103], [0.495, 10.514, 7.103], [10.393, 11.964, 7.103]]}}], "run_times": ["starting structure from the learned potential PET-MAD (180 atoms): 39 s on 16 vCPUs (Intel Xeon).", "r²SCAN+rVV10 relaxation in our DFT code (180 atoms): 1,555 s on 60 vCPUs (AMD EPYC).", "r²SCAN+rVV10 single point in our DFT code (180 atoms): 530 s on 60 vCPUs (Intel Xeon).", "r²SCAN+rVV10 single points on the whole and its two parts in our DFT code (180 atoms): 336 s on 60 vCPUs (Intel Xeon)."]}